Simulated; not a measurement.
{"formula": "Sr2VS4", "space_group": "P2_1/m", "property": "orbital make-up of the electronic states", "method": {"name": "r²SCAN+rVV10, with Löwdin's projections of the states", "program": "our DFT code", "known_error": "In our tests on 61 crystals, our DFT code and VASP agreed within 0.05 eV on a centre and 1 point on a share nine times in ten, but another choice of orbitals often changes a share by 10 to 60% of itself, and typically moves a centre by 0.1 eV, or by 0.3 for an early metal's d and 0.7 for a metal's p."}, "notes": ["Our DFT code projects the states on free atoms' orbitals, made orthogonal by Löwdin's method, and our own script averages over energy, so counts and shares are approximate.", "A shell's centre is the mean energy of the middle 80% of its filled states, over all its element's atoms, and its marks are the means around their 10% and 90% points. Its count includes its share of the bonds, so a formally empty shell has one too.", "Energies are from the valence-band top, and states are counted down to −17 eV. A shell may have gaps between its marks, so its centre is a mean and needn't be a level. Weight in a distant band can pull a mark far out, and the centre too.", "The shares of the highest filled and the lowest empty state are means over any states that are degenerate with them. Those within 0.3 eV can differ, since a flatter band nearby can outweigh that state.", "The rest of the states lies in shells that aren't named, such as most elements' outer s, or in no orbital, as between the atoms. Most metals' empty p shells aren't projected on, so their neighbours' counts and shares take in part of that weight.", "The empty d shell of Sr is projected on for the shares, and not for the counts.", "The d shell of Sr is wide enough to take in part of the neighbours' states, so its weight in the filled states can be too high.", "The remaining notes are on the crystal's structure and ground state.", "Without a U, the gap in r²SCAN+rVV10 of a compound with moments on an open d shell can be several times too narrow.", "r²SCAN+rVV10 can choose the wrong magnetic order, or give one to a crystal that really has none."], "caution": "The crystal's structure or ground state is in some doubt; see the notes after the results.", "values": {"filled_shells": {"V 3d": {"electrons_per_atom": 3.7, "centre_eV": -3.14, "lower_mark_eV": null, "upper_mark_eV": -0.2}, "S 3p": {"electrons_per_atom": 5.0, "centre_eV": -3.24, "lower_mark_eV": -4.5, "upper_mark_eV": -2.0}}, "shares_within_0.3_eV_of_the_valence_band_top_percent": {"V 3d": 64, "S 3p": 28, "Sr 4d": 5, "the rest": 3}, "shares_within_0.3_eV_of_the_conduction_band_bottom_percent": {"V 3d": 69, "S 3p": 23, "Sr 4d": 5, "the rest": 4}, "shares_of_the_highest_filled_state_percent": {"V 3d": 62, "S 3p": 32, "Sr 4d": 4, "the rest": 2}, "shares_of_the_lowest_empty_state_percent": {"V 3d": 70, "S 3p": 21, "Sr 4d": 3, "the rest": 6}}, "structure": {"cell": {"a": 6.691, "b": 6.59, "c": 8.238, "beta": 108.25}, "sites": [["Sr", "2e", 0.2157, 0.25, 0.0496], ["Sr", "2e", 0.2687, 0.25, 0.5687], ["V", "2e", 0.7677, 0.25, 0.1981], ["S", "2e", 0.5789, 0.25, 0.3739], ["S", "2e", 0.6027, 0.25, 0.923], ["S", "4f", 0.0037, 0.0013, 0.7387]], "relaxed_in": "r²SCAN+rVV10", "starting_structure": "a calculated one from the Alexandria database"}, "ground_state": {"method": "r²SCAN+rVV10", "program": "our DFT code", "energy_above_hull_meV_per_atom": 51, "magnetic_order": "antiferromagnetic"}, "notes_on_the_results": {"notes": ["Part of V 3d lies far down, among the s bands, which pull its lower mark down to −6.1 eV, so that isn't given as a value.", "The remaining notes are on the crystal's structure and ground state.", "In its magnetic order, a distortion strains the crystal by up to 0.5% and shifts atoms by up to 0.04 Å, which is averaged out in the structure that is given."]}, "run_times": {"this_property": ["Our DFT code, r²SCAN+rVV10 single point with density of states, 2 runs (28 atoms, 45 k-points, 324-point k-mesh for the density of states, spin-polarised): 10 min each on 16 vCPUs (AMD EPYC).", "Of these, the runs added for the analysis of the shells (methods run: r²SCAN+rVV10) used 2.7 vCPU-hours.", "Of these, the runs added for the analysis of the band edges (methods run: r²SCAN+rVV10) used 2.8 vCPU-hours.", "A calculation may also rest on runs that weren't added for it."]}}